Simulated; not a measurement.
{"formula": "K4InCl5", "space_group": "C2/m", "property": "relaxed structure and formation energy", "method": {"name": "r²SCAN+rVV10", "program": "dft"}, "notes": ["A learned potential took the relaxation's first steps, and DFT finished it. No distortion of lower symmetry was looked for, except any that an order of spins or orbitals brings, so the crystal may be unstable against one.", "The hull is built from a list of measured and predicted phases of these elements, in the same method. Most of those were relaxed by a learned potential and then loosely by DFT, which in a few left the potential's cell as it was.", "A label such as K1 counts that element's sites, in the structure's order.", "The formation energy is relative to bcc K, fcc In and Cl₂ molecules.", "The gap of a halide in r²SCAN+rVV10 is typically 25 to 35% too narrow, by our tests."], "values": {"formation_energy_eV_per_atom": -2.013, "energy_above_hull_meV_per_atom": 33, "cohesive_energy_eV_per_atom": 3.3, "band_gap_eV": 3.89, "gap_is_direct": false, "least_direct_gap_eV": 3.94, "density_g_per_cm3": 2.43, "volume_Å3_per_atom": 30.6, "magnetic_order": "none", "dimensions_of_bonding": 3, "is_polar": false, "nearest_neighbours_Å": {"K–Cl": 3.11, "In–Cl": 3.16}, "neighbours": {"K1": "6 Cl (5 at 3.11 and 1 at 3.13 Å) [KCl₆ octahedron]", "K2": "6 Cl (1 at 3.11 and 5 at 3.12 Å) [KCl₆ octahedron]", "In": "6 Cl (2 at 3.16 and 4 at 3.18 Å) [InCl₆ octahedron]", "Cl1": "6 K (4 at 3.12 and 2 at 3.13 Å)", "Cl2": "5 K (2 at 3.11 and 3 at 3.12 Å) and 1 In at 3.16 Å", "Cl3": "4 K at 3.11 Å and 2 In at 3.18 Å"}, "lowest_mixture_of_other_formulas": [{"formula": "KCl", "space_group": "Fm-3m", "share_of_atoms": 0.6, "formation_energy_eV_per_atom": -2.288, "structure_is_from": "the Materials Project"}, {"formula": "K3InCl6", "space_group": "P2_1/c", "share_of_atoms": 0.333, "formation_energy_eV_per_atom": -2.017, "structure_is_from": "the Materials Project"}, {"formula": "In", "share_of_atoms": 0.067}], "energy_above_that_mixture_meV_per_atom": 33}, "structure": {"cell": {"a": 14.71, "b": 4.41, "c": 10.861, "beta": 119.71}, "sites": [["K", "4i", 0.2025, 0, 0.7984], ["K", "4i", 0.4024, 0, 0.6025], ["In", "2a", 0, 0, 0], ["Cl", "2c", 0, 0, 0.5], ["Cl", "4i", 0.2013, 0, 0.3047], ["Cl", "4i", 0.396, 0, 0.1024]], "relaxed_in": "r²SCAN+rVV10", "before_relaxation": {"source": "a calculated one from the Alexandria database", "space_group": "C2/m", "cell": {"a": 15.007, "b": 4.522, "c": 11.08, "beta": 119.59}, "sites": [["K", "4i", 0.2019, 0, 0.7991], ["K", "4i", 0.4018, 0, 0.602], ["In", "2a", 0, 0, 0], ["Cl", "2c", 0, 0, 0.5], ["Cl", "4i", 0.2008, 0, 0.3031], ["Cl", "4i", 0.3973, 0, 0.1016]]}}, "notes_on_the_results": {"notes": ["Through its 6 Cl, In shares edges with 2 In. That count leaves out K.", "Another structure of this formula, one from Alexandria in space group I4/m, lies 2 meV per atom below the crystal, which counts as a tie, and has nearly the same volume.", "No moments survive from a start with parallel spins.", "The band gap is indirect, from a point near k = (0.02, 0.33, 0.48) to the zone-boundary point k = (1, 0, −0.5). The least direct gap lies at the zone-boundary point k = (0.5, 0.5, −0.5). Here k is in the reciprocal axes of the conventional cell."], "on_the_method": {"known_error": "On compounds with a large volume per atom in our tests, it missed measured formation enthalpies by 0.06 eV per atom and volumes by 1.7% on average. Its competing phases and elements may have used any of our builds. Put on one zero, their energies agreed within 0.13 meV per atom in nine of ten, but about one magnetic run in fifty ended in another state."}}, "run_times": {"relaxation_and_ground_state": ["The learned potential PET-MAD, first guess at the structure, which DFT may not use (10 atoms): 11 s on 4 vCPUs (Intel Xeon).", "r²SCAN+rVV10 single point (10 atoms, 30 k-points, spin-polarised): 16 s on 4 vCPUs (Intel Xeon).", "r²SCAN+rVV10 relaxation, 2 runs (10 atoms): 5 s (144 k-points, 2 steps) and 7 s (30 k-points, 5 steps) on 16 vCPUs (AMD EPYC).", "r²SCAN+rVV10 single point with band energies, 2 runs (10 atoms, 30 k-points): 4 s (bands at 53 k-points) and 6 s (bands at 88 k-points) on 16 vCPUs (AMD EPYC).", "r²SCAN+rVV10 single point with band energies (10 atoms, 30 k-points, bands at 26 k-points): 21 s on 4 vCPUs (Intel Xeon).", "Together these used 9.1 vCPU-minutes."]}}